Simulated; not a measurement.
{"step": "CHC(C)O* → CCO* + CH*", "face": "Mo(110)", "about": "Part of a network of reactions for the thermal atomic layer deposition of Mo on itself. The slab was cut from the crystal at rev-vdW-DF2's lattice (a = 3.149 Å), and is 6.7 Å thick, with its lowest 50% of atoms held. In rev-vdW-DF2's tests of this slab with Cl, CO and an adatom, a finer k-mesh than the energies' moved an energy of adsorption by up to 0.03 eV (1.5%), a wider cell (where the site was the same) by 0.02 eV (0.8%), and more held layers by 0.02 eV (0.9%), where the percentages are of those energies' mean size. ", "method": "Plane-wave PAW DFT in our DFT code. rev-vdW-DF2 made the structures and vibrations, from starts that learned potentials proposed, and r²SCAN+rVV10, optB88-vdW and RPBE are single points on those structures. optB88-vdW is close kin to rev-vdW-DF2, so their agreement shows little, and RPBE has no dispersion, so it binds large fragments too weakly. A star marks what is adsorbed. Each fragment is alone in its cell on a clean face, where a film that grows is crowded and rough. Energies are electronic, with no zero-point energy unless they say so. The slab is Mo64, with its lowest 32 atoms held, in a cell of 1.12 nm² by 22.5 Å, with a dipole correction. Its k-mesh is 2×2 shifted for structures and 3×3 for energies, which are extrapolated from a Gaussian smearing of 0.2 eV. Each energy had a search for lower electronic states. rev-vdW-DF2's also tested for a magnet, and the other methods have spin only where it found one. Wavenumbers are with the slab held still, so by the reduced mass the stretch of a bond to one of its atoms is too low, by up to about half where that atom is much the lighter. Reactants and products are each at their lowest found, and apart, from runs that aren't among those timed here. Atoms count as bonded within 1.22 times the sum of their covalent radii plus 0.1 Å, and hollows of different stacking aren't told apart.", "search": "The learned potential PET-MAD began 18 scans and 40 guesses with the bonds half made, and refined the lowest, which it also tried at 24 other places. Another learned potential climbed from 32 copies of the lowest tops. DFT tried 3 of the lowest paths, and a lower one may exist. Moves between sites and conformers are taken to be faster than the step. One calculator jumped between all these structures, which is the likely cause of any warning on its trajectory's energy.", "known_errors": ["Against 15 barriers of small molecules on Ru, Rh, Ir and NiAl, derived from measurements (three are those of functionals that match molecular beams, one of them RPBE), the mean absolute error was 0.41 eV (46% of the mean size) in rev-vdW-DF2, 0.50 (55%) in r²SCAN+rVV10, 0.35 (39%) in optB88-vdW and 0.16 (18%) in RPBE. On average rev-vdW-DF2 put the 7 from the gas 0.56 eV (77%) too low, the 5 splittings on the surface 0.29 eV (31%) too low and the 3 recombinations 0.28 eV (22%) too high. In rev-vdW-DF2, 29 differences between them of over 0.2 eV (0.87 on average) were 58% off, and 86% had the right sign. So rev-vdW-DF2 missed our pass mark (0.2 eV and 25%, with differences under 50% off and 85% right in sign). RPBE met it. Trends between faces are barely tested. No measured case had a halogen, a precursor or a large ligand, or was on Mo or a silicide.", "A random 162 steps were searched again on PET-MAD alone, about three times as hard and from another seed. In rev-vdW-DF2 its top was over 0.1 eV lower (about 14% of a typical barrier) in 24, and that much higher in 11. Only 10 of the lower ones were converged saddles that lead to the products, and those were at most 0.5 eV lower.", "As a test of the program alone, VASP made r²SCAN+rVV10 single points on the same structures for 1099 steps of smaller fragments without spin. Its barriers differed from our DFT code's by a mean 0.004 eV (0.6% of their mean size), and by at most 0.03."], "outcome": "The top is a saddle that was converged on DFT's forces, with a negative curvature along its mode. DFT relaxations from its two sides gave the structures before and after it. Those could stop at 0.05 eV/Å, so either may be a shelf and no true minimum.", "top_above_the_reactants_eV": {"rev-vdW-DF2": 0.52, "r²SCAN+rVV10": 0.51, "optB88-vdW": 0.52, "RPBE": 0.49, "range": "0.03 eV, 6% of their mean size (0.01 eV without RPBE)"}, "reaction_energy_eV": {"rev-vdW-DF2": -0.78, "r²SCAN+rVV10": -0.86, "optB88-vdW": -0.8, "RPBE": -0.98, "range": "0.20 eV, 23% of their mean size (0.08 eV without RPBE)", "signs": "agree"}, "rates": {"about": "By transition-state theory, at kT/h over the highest in free energy of the top and the two sides, with no tunnelling, diffusion or count of equivalent paths. Where two fragments meet, a constant is per site, and is to be multiplied by both coverages. The adsorbate's atoms vibrate harmonically on a rigid slab, with imaginary modes and those under 50 cm⁻¹ raised to that, which understates the entropy of what is loosely bound.", "°C": [200, 300, 400], "forward": {"rev-vdW-DF2_zero_point_change_to_the_top_eV": -0.04, "rev-vdW-DF2_prefactor_over_the_top_at_300_°C_per_s": "1.1e+13", "log10_rate_constant_per_s": {"rev-vdW-DF2": [7.9, 8.9, 9.5], "r²SCAN+rVV10": [8.0, 8.9, 9.6], "optB88-vdW": [7.9, 8.8, 9.5], "RPBE": [8.2, 9.1, 9.7], "range": [0.3, 0.3, 0.2], "range_without_RPBE": [0.1, 0.1, 0.1]}}, "backward": {"rev-vdW-DF2_zero_point_change_to_the_top_eV": 0.01, "rev-vdW-DF2_prefactor_over_the_top_at_300_°C_per_s": "2.4e+12", "log10_rate_constant_per_s": {"rev-vdW-DF2": [-1.6, 0.8, 2.5], "r²SCAN+rVV10": [-2.3, 0.3, 2.1], "optB88-vdW": [-1.7, 0.7, 2.4], "RPBE": [-3.5, -0.7, 1.2], "range": [1.9, 1.5, 1.3], "range_without_RPBE": [0.7, 0.5, 0.4]}}}, "in_rev-vdW-DF2": {"apart": {"CHC(C)O*": "C to 3 Mo (×3); O to 2 Mo", "CH*": "C to 4 Mo", "CCO*": "C to 3 Mo (×2); O to 1 Mo"}, "along_the_path": {"before": {"eV_against_the_top_on_the_structures_mesh": -0.54, "parting_C2–C3_Å": 1.49, "bonded": "C to 3 Mo (×3); O to 2 Mo"}, "top": {"eV_against_the_top_on_the_structures_mesh": 0.0, "parting_C2–C3_Å": 1.98, "bonded": "C to 3 Mo (×3); O to 2 Mo"}, "after": {"eV_against_the_top_on_the_structures_mesh": -0.56, "parting_C2–C3_Å": 2.69, "bonded": "C to 3 Mo (×2); C to 4 Mo; O to 2 Mo"}}, "at_the_top": {"bonds_to_the_slab_Å": {"C1–Mo(s)": [2.06, 2.18, 2.25], "C2–Mo(s)": [2.25, 2.33, 2.46], "C3–Mo(s)": [2.1, 2.19, 2.28], "O5–Mo(s)": [2.2, 2.28]}, "own_bonds_Å": {"C1–C2": 1.37, "C3–H4": 1.1, "C2–O5": 1.34}, "bader_charge_e": -2.19, "bader_charges_e": {"C1": -0.69, "C2": 0.31, "C3": -0.83, "H4": 0.08, "O5": -1.05}, "work_function_eV": {"clean": 4.84, "with_it": 4.82}, "d_band_centre_of_the_bonded_atoms_when_clean_eV": -0.21, "largest_move_of_a_slab_atom_Å": 0.25, "wavenumbers_cm-1": "358i 237 264 299 324 401 431 449 523 593 668 858 995 1360 2989", "structure_Å": "C1 0.00 0.00 1.42; C2 1.10 -0.77 1.66; C3 3.02 -0.35 1.39; H4 3.21 -0.41 2.48; O5 1.18 -2.10 1.86; Mo(s) -0.33 -1.83 0.16; Mo(s) -1.31 0.80 0.06; Mo(s) 1.53 0.77 0.08; Mo(s) 2.51 -2.05 0.11; Mo(s) 4.24 0.74 0.07"}}, "run_times": ["a search for a fragment's poses with the learned potential PET-MAD (69 atoms): 277 s on 16 vCPUs (AMD EPYC).", "a search for a step's saddles with the learned potential PET-MAD (69 atoms): 287 s on 16 vCPUs (AMD EPYC).", "rev-vdW-DF2 search for a saddle and its ends in our DFT code, with the learned potential PET-MAD choosing the steps, 2 runs (69 atoms): 367 to 819 s each on 16 vCPUs (AMD EPYC).", "rev-vdW-DF2 relaxation of a slab in our DFT code (64 atoms): 29 s on 16 vCPUs (AMD EPYC).", "rev-vdW-DF2 single point on a slab in our DFT code, with a search for lower electronic states, 3 runs (64 to 69 atoms): 19 to 364 s each on 16 vCPUs (AMD EPYC).", "r²SCAN+rVV10 single point on a slab in our DFT code, with a search for lower electronic states, 2 runs (64 to 69 atoms): 123 to 214 s each on 16 vCPUs (AMD EPYC).", "optB88-vdW single point on a slab in our DFT code, with a search for lower electronic states, 2 runs (64 to 69 atoms): 37 to 78 s each on 16 vCPUs (AMD EPYC).", "RPBE single point on a slab in our DFT code, with a search for lower electronic states, 2 runs (64 to 69 atoms): 32 to 58 s each on 16 vCPUs (AMD EPYC).", "searches for saddles and their ends with a learned potential, and not DFT (69 atoms): 11 s on one shared H100.", "rev-vdW-DF2 force constants of an adsorbate by finite differences in our DFT code (69 atoms): 600 s on 16 vCPUs (AMD EPYC)."]}